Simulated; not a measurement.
{"formula": "Sc5As4Te", "space_group": "Immm", "property": "relaxed structure and formation energy", "method": {"name": "r²SCAN", "program": "dft", "known_error": "On compounds other than oxides and halides in our tests, it missed measured formation enthalpies by 0.06 eV per atom and volumes by 1.6% on average. Its competing phases and elements may have used any of our builds. Put on one zero, their energies agreed within 0.13 meV per atom in nine of ten, but about one magnetic run in fifty ended in another state."}, "notes": ["A learned potential took the relaxation's first steps, and DFT finished it. No distortion of lower symmetry was looked for, except any that an order of spins or orbitals brings, so the crystal may be unstable against one.", "The values with spin–orbit coupling rest on a further run, with no atom moved. All the others leave it out.", "The hull is built from a list of measured and predicted phases of these elements, in the same method. Most of those were relaxed by a learned potential and then loosely by DFT, which in a few left the potential's cell as it was.", "In our tests the cohesive energies of 22 transition metals missed by 0.4 eV per atom on average, and a compound carries its elements' errors in proportion.", "The states at the Fermi level are averaged over about 0.1 eV.", "A label such as Sc1 counts that element's sites, in the structure's order.", "The formation energy is relative to hcp Sc (ferromagnetic in r²SCAN, unlike the real metal; the moments lower that metal by about 40 meV per Sc atom), black As (not its usual form) and trigonal Te.", "Our list of phases has no other structure of this formula, so none was compared."], "values": {"formation_energy_eV_per_atom": -1.552, "energy_above_hull_meV_per_atom": 31, "cohesive_energy_eV_per_atom": 4.94, "band_gap_eV": 0.0, "states_at_fermi_level_per_eV_per_atom": 0.21, "unenhanced_sommerfeld_coefficient_mJ_per_K2_per_mol_of_atoms": 0.5, "density_g_per_cm3": 5.04, "volume_Å3_per_atom": 21.47, "magnetic_order": "none", "formation_energy_with_spin_orbit_eV_per_atom": -1.551, "band_gap_with_spin_orbit_eV": 0.0, "states_at_fermi_level_with_spin_orbit_per_eV_per_atom": 0.21, "dimensions_of_bonding": 3, "is_polar": false, "nearest_neighbours_Å": {"Sc–As": 2.65, "Sc–Te": 2.79}, "neighbours": {"Sc1": "4 As at 2.77 Å and 2 Te at 2.79 Å [ScAs₄Te₂ octahedron]", "Sc2": "6 As (4 at 2.75 and 2 at 2.79 Å) [ScAs₆ octahedron]", "Sc3": "4 As (2 at 2.65 and 2 at 2.80 Å) and 2 Te at 2.96 Å [ScAs₄Te₂ octahedron, angles 83 to 95°]", "As1": "6 Sc (2 at 2.75, 2 at 2.77 and 2 at 2.80 Å)", "As2": "6 Sc (2 at 2.65, 2 at 2.75 and 2 at 2.79 Å)", "Te": "6 Sc (2 at 2.79 and 4 at 2.96 Å)"}, "shortest_distances_of_other_pairs_Å": {"Sc–Sc": 3.72}, "lowest_mixture_of_other_formulas": [{"formula": "Sc3As2Te", "space_group": "P6_3/mmc", "share_of_atoms": 0.6, "formation_energy_eV_per_atom": -1.576, "structure_is_by_analogy": true}, {"formula": "ScAs", "space_group": "Fm-3m", "share_of_atoms": 0.4, "formation_energy_eV_per_atom": -1.593, "structure_is_from": "the Materials Project"}], "energy_above_that_mixture_meV_per_atom": 31}, "structure": {"cell": {"a": 3.915, "b": 5.574, "c": 19.673}, "sites": [["Sc", "2a", 0, 0, 0], ["Sc", "4i", 0, 0, 0.1982], ["Sc", "4i", 0, 0, 0.3873], ["As", "4j", 0.5, 0, 0.0997], ["As", "4j", 0.5, 0, 0.2963], ["Te", "2d", 0.5, 0, 0.5]], "relaxed_in": "r²SCAN", "before_relaxation": {"source": "a calculated one from the Alexandria database", "space_group": "Immm", "cell": {"a": 3.923, "b": 5.585, "c": 19.716}, "sites": [["Sc", "2a", 0, 0, 0], ["Sc", "4i", 0, 0, 0.1979], ["Sc", "4i", 0, 0, 0.3873], ["As", "4j", 0.5, 0, 0.0995], ["As", "4j", 0.5, 0, 0.296], ["Te", "2d", 0.5, 0, 0.5]]}}, "notes_on_the_results": {"notes": ["Through their 4 As and 2 Te, Sc1 and Sc3 each share edges with 12 Sc, and corners with 6 Sc (Sc–As/Te–Sc 169 to 180°). Through its 6 As, Sc2 shares edges with 12 Sc, and corners with 6 Sc (Sc–As–Sc 176 to 180°).", "The relaxed crystal is itself among the listed phases, one from Alexandria.", "No lower state came from starting with parallel spins."]}, "run_times": {"relaxation_and_ground_state": ["The learned potential PET-MAD, first guess at the structure, which DFT may not use (10 atoms): 13 s on 4 vCPUs (Intel Xeon).", "r²SCAN single point, 5 runs (10 atoms): from 6 s (40 k-points, spin-polarised) to 31 s (400 k-points) on 4 vCPUs, summing to 69 s.", "r²SCAN relaxation (10 atoms, 240 k-points, 4 steps): 19 s on 4 vCPUs (Intel Xeon 6975P-C).", "r²SCAN single point with band energies (10 atoms, 240 k-points, bands at 176 k-points): 27 s on 4 vCPUs (AMD EPYC).", "r²SCAN single point with density of states (10 atoms, 144 k-points, 1,152-point k-mesh for the density of states): 33 s on 4 vCPUs (Intel Xeon Platinum 8259CL).", "r²SCAN+SOC single point with density of states (10 atoms, 144 k-points, 1,152-point k-mesh for the density of states): 4 s on one H100 GPU.", "Together these used 11 vCPU-minutes and 4 s of an H100."]}}